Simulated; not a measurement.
{"formula": "BiSc6O12", "space_group": "R-3", "property": "band gap", "method": {"name": "HSE06, without phonons or spin–orbit coupling", "program": "dft", "known_error": "In our tests HSE06 and r²SCAN disagreed on which magnets are half-metals, as on Co₂MnSi and Co₂FeSi, and we have no test of one spin's gap against measurement."}, "notes": ["HSE06 exaggerates a metal's splitting of the spins, and can make a half-metal of one that really has no such gap, or no moments.", "The calculation keeps the crystal's symmetry, so it could miss a gap that needs orbitals or charges to order, or atoms to pair.", "The remaining notes are on the crystal's structure and ground state.", "Without a U, r²SCAN can turn an insulating oxide or halide with moments into a metal.", "r²SCAN can give a metal moments that are too large, or that the real one lacks, and can choose the wrong order."], "caution": "The crystal's structure or ground state is in some doubt; see the notes after the results.", "structure": {"cell": {"a": 9.409, "c": 8.756}, "sites": [["Bi", "3a", 0, 0, 0], ["Sc", "18f", 0.0328, 0.2478, 0.642], ["O", "18f", 0.0246, 0.202, 0.8799], ["O", "18f", 0.0253, 0.2124, 0.3925]], "relaxed_in": "r²SCAN", "starting_structure": "a calculated one from the Alexandria database"}, "values": {"band_gap_eV": 0.0, "gap_of_one_spin_eV": 4.26, "sizes_of_the_largest_moments_within_atomic_spheres_μB": {"O": 0.12}}, "ground_state": {"method": "r²SCAN", "program": "dft", "energy_above_hull_meV_per_atom": 73, "band_gap_eV": 0.0, "band_gap_with_spin_orbit_eV": 0.0, "magnetic_order": "ferromagnetic", "kind_of_order_is_decided_in_this_method": false}, "notes_on_the_results": {"notes": ["It is a half-metal in HSE06: the majority spin has a gap of 4.26 eV, with the Fermi level about 0.3 eV above the gap's lower edge.", "In r²SCAN it is a half-metal too.", "The remaining notes are on the crystal's structure and ground state.", "The magnetic order is undecided, since the lowest states are too close to rank with confidence.", "The ground state's Fermi level lies about 0.2 eV below a gap of about 2.8 eV, with 1 hole between them for every 19 atoms."]}, "run_times": {"this_property": ["HSE06 single point with band energies (19 atoms, 81 k-points, bands at 11 k-points, spin-polarised): 7.4 min on 16 vCPUs (AMD EPYC)."]}}